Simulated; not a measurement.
{"formula": "Na2BiScS4", "space_group": "P2/m", "property": "Bader charges", "method": {"name": "r²SCAN, with Bader's analysis of the density", "program": "our DFT code", "known_error": "In our tests on over 100 crystals, our DFT code's and VASP's mean charges of an element differed by 0.01 e in the median, and by about 0.3 e at most, in perchlorates, where our DFT code's match a calculation with all the electrons."}, "notes": ["Sites are numbered by element in the order of the structure's list, and are given only where an element's atoms differ by 0.05 e or more.", "A Bader charge is not an oxidation state: in a salt it's usually smaller, and in an alloy it also counts how the atoms share the space.", "Our own script averages the atoms' charges, and gives any maximum of the density on a bond between two like atoms of a non-metal or metalloid to those atoms.", "The values leave out spin–orbit coupling.", "The remaining notes are on the crystal's structure and ground state.", "Without spin–orbit coupling, the gap in r²SCAN of a compound of Pb, Bi or Po can be far wider than the real one, as it is in PbTe and Bi₂Te₃.", "With spin–orbit coupling a gap in r²SCAN is usually too narrow, so it needn't be nearer the real one than the gap without."], "values": {"mean_charges_e": {"Na": 0.87, "Bi": 1.4, "Sc": 1.9, "S": -1.26}, "charges_of_unlike_sites_e": {"S1": -1.21, "S2": -1.3}, "mean_basin_volumes_Å3": {"Na": 9.4, "Bi": 20.9, "Sc": 10.5, "S": 31.6}}, "structure": {"cell": {"a": 6.835, "b": 3.898, "c": 6.996, "beta": 108.68}, "sites": [["Na", "1a", 0, 0, 0], ["Na", "1e", 0.5, 0.5, 0], ["Bi", "1f", 0, 0.5, 0.5], ["Sc", "1g", 0.5, 0, 0.5], ["S", "2m", 0.2635, 0, 0.7309], ["S", "2n", 0.2757, 0.5, 0.2799]], "relaxed_in": "r²SCAN", "starting_structure": "a calculated one from the Alexandria database"}, "ground_state": {"method": "r²SCAN", "program": "our DFT code", "energy_above_hull_meV_per_atom": 19, "magnetic_order": "none"}, "run_times": {"this_property": ["Our DFT code, r²SCAN single point with Bader charges (8 atoms, 240 k-points): 28 s on 4 vCPUs (Intel Xeon)."]}}